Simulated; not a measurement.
{"formula": "Y8ZnTe4Se3", "space_group": "R-3m", "property": "orbital make-up of the electronic states", "method": {"name": "r²SCAN+rVV10, with Löwdin's projections of the states", "program": "our DFT code", "known_error": "In our tests on 61 crystals, our DFT code and VASP agreed within 0.05 eV on a centre and 1 point on a share nine times in ten, but another choice of orbitals often changes a share by 10 to 60% of itself, and typically moves a centre by 0.1 eV, or by 0.3 for an early metal's d and 0.7 for a metal's p."}, "notes": ["Our DFT code projects the states on free atoms' orbitals, made orthogonal by Löwdin's method, and our own script averages over energy, so counts and shares are approximate.", "A shell's centre is the mean energy of the middle 80% of its filled states, over all its element's atoms, and its marks are the means around their 10% and 90% points. Its count includes its share of the bonds, so a formally empty shell has one too.", "In our tests against measurement (in arXiv:1505.05245 and arXiv:2007.11150), r²SCAN put the d states of Zn and Cd 1.6 to 3.2 eV too high.", "Energies are from the Fermi level, and states are counted down to −17 eV. A shell may have gaps between its marks, so its centre is a mean and needn't be a level. Weight in a distant band can pull a mark far out, and the centre too.", "Densities of states are of both spins, and are converged to about 5%, except beside narrow peaks and in dips. Those at the Fermi level are averaged over about 0.1 eV, so beside a steep edge they take in its tail.", "The rest of the states lies in shells that aren't named, such as most elements' outer s, or in no orbital, as between the atoms. Most metals' empty p shells aren't projected on, so their neighbours' counts and shares take in part of that weight.", "The d shell of Y is wide enough to take in part of the neighbours' states, so its weight in the filled states and at the Fermi level can be too high.", "These states are calculated without spin–orbit coupling, which would split Se 4p and Te 5p."], "structure": {"cell": {"a": 8.362, "c": 21.057}, "sites": [["Y", "6c", 0, 0, 0.2602], ["Y", "18h", 0.1613, 0.8387, 0.0733], ["Zn", "3a", 0, 0, 0], ["Te", "3b", 0, 0, 0.5], ["Te", "9d", 0.5, 0, 0.5], ["Se", "9e", 0.5, 0, 0]], "relaxed_in": "r²SCAN+rVV10", "starting_structure": "a calculated one from the Alexandria database"}, "values": {"filled_shells": {"Y 4d": {"electrons_per_atom": 2.2, "centre_eV": -2.97, "lower_mark_eV": null, "upper_mark_eV": -0.3}, "Zn 3d": {"electrons_per_atom": 9.9, "centre_eV": -7.11, "lower_mark_eV": -7.2, "upper_mark_eV": -7.0}, "Te 5s": {"electrons_per_atom": 1.6, "centre_eV": -12.55, "lower_mark_eV": -12.9, "upper_mark_eV": -12.0}, "Te 5p": {"electrons_per_atom": 4.6, "centre_eV": -4.15, "lower_mark_eV": -5.6, "upper_mark_eV": -3.1}, "Se 4p": {"electrons_per_atom": 4.6, "centre_eV": -5.1, "lower_mark_eV": -6.0, "upper_mark_eV": -4.0}}, "states_at_the_fermi_level_per_eV_per_atom": 0.47, "mean_states_per_eV_per_atom_in_ranges_from_the_fermi_level": {"−1.5 to 0 eV": 0.42, "−0.3 to 0 eV": 0.48, "0 to 0.3 eV": 0.33, "0 to 1.5 eV": 0.57}, "shares_at_the_fermi_level_percent": {"Y 4d": 80, "Te 5p": 6, "Se 4p": 2, "the rest": 11}, "states_at_the_fermi_level_per_eV_per_atom_of_its_element": {"Y 4d": 0.76, "Zn 3d": 0.02, "Te 5s": 0.005, "Te 5p": 0.12, "Se 4p": 0.056}}, "ground_state": {"method": "r²SCAN+rVV10", "program": "our DFT code", "energy_above_hull_meV_per_atom": 14, "magnetic_order": "none"}, "notes_on_the_results": {"notes": ["Part of Y 4d lies far down, among the s bands, which pull its lower mark down to −8.6 eV, so that isn't given as a value.", "Within 1.5 eV of the Fermi level the density of states, per eV and atom and averaged over about 0.1 eV, is highest (0.92) at the upper end of that range. Unaveraged, it is under 0.002, as in a gap or a very light band, from about −2.47 to −1.42 eV."]}, "run_times": {"this_property": ["Our DFT code, r²SCAN+rVV10 single point with density of states (16 atoms, 5×5×5 k-mesh, 10×10×10 k-mesh for the density of states): 51 s on 16 vCPUs (AMD EPYC)."]}}